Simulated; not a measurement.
{"formula": "Cr3Al2B2", "space_group": "Cmmm", "property": "magnetic moments under pressure", "method": {"name": "r²SCAN, from cells of slightly less and more volume with the shape and atoms relaxed, at 0 K", "program": "dft", "known_error": "In our tests of r²SCAN on three strongly magnetic metals, the net moment's fall with pressure was within 12% of the measured one in two of them, but three times too small in YFe₂, and in 29 crystals whose d ln m/d ln V was 1 or more, another meta-GGA found no magnetic order in half, and typically differed by a factor of two in the rest."}, "notes": ["The remaining notes are on the crystal's structure and ground state.", "r²SCAN puts the magnetic metals Cr, Fe and Co too low in energy beside many of their compounds, so one that has been made can seem unstable, most of all where that element is among its competing phases.", "r²SCAN can give a metal moments that are too large, or that the real one lacks, and can choose the wrong order.", "r²SCAN's large moments on Cr made several metals' volumes over 5% too large in our tests."], "structure": {"cell": {"a": 2.935, "b": 17.46, "c": 2.952}, "sites": [["Cr", "2a", 0, 0, 0], ["Cr", "4i", 0, 0.185, 0], ["Al", "4j", 0, 0.4065, 0.5], ["B", "4j", 0, 0.2773, 0.5]], "relaxed_in": "r²SCAN", "starting_structure": "a calculated one, made by putting other elements into a structure from the Materials Project or the Crystallography Open Database and relaxing it with the learned potential PET-OMat"}, "values": {"log_moment_slope_with_log_volume": 2.31, "hydrostatic_bulk_modulus_GPa": 158}, "ground_state": {"method": "r²SCAN", "program": "dft", "energy_above_hull_meV_per_atom": 11, "magnetic_order": "antiferromagnetic"}, "notes_on_the_results": {"notes": ["With 2% less and more volume (steps of 0.02 in ln V), and the shape and atoms relaxed, in the same magnetic order, the pressure changes by +3.31 and −3.00 GPa, which is a bulk modulus of 158 GPa. Each 1% of volume changes a by 0.26%, b by 0.42% and c by 0.32%.", "The integral of the spin density's size, which is 0.89 μB per atom, changes by −4.63% when squeezed and by +4.60% when stretched, so d ln m/d ln V is 2.31."]}, "run_times": {"this_property": ["r²SCAN relaxation in a fixed cell, 7 runs (14 atoms, 648 k-points, spin-polarised): from 22 s (1 step) to 81 s (5 steps) on 16 vCPUs (Intel Xeon), summing to 5.7 min."]}}